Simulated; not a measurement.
{"formula": "Ba2PdSi", "space_group": "R3m", "property": "Bader charges", "method": {"name": "r²SCAN+rVV10, with Bader's analysis of the density", "program": "our DFT code", "known_error": "In our tests on over 100 crystals, our DFT code's and VASP's mean charges of an element differed by 0.01 e in the median, and by about 0.3 e at most, in perchlorates, where our DFT code's match a calculation with all the electrons."}, "notes": ["A Bader charge is not an oxidation state: in a salt it's usually smaller, and in an alloy it also counts how the atoms share the space.", "Our own script averages the atoms' charges, and gives any maximum of the density on a bond between two like atoms of a non-metal or metalloid to those atoms.", "Electrons between the atoms, as in an electride, count as an atom's unless the density has a maximum there."], "values": {"mean_charges_e": {"Ba": 0.86, "Pd": -1.02, "Si": -0.7}, "mean_basin_volumes_Å3": {"Ba": 48.1, "Pd": 26.3, "Si": 26.4}}, "structure": {"cell": {"a": 4.405, "c": 26.588}, "sites": [["Ba", "3a", 0, 0, 0], ["Ba", "3a", 0, 0, 0.16], ["Pd", "3a", 0, 0, 0.4133], ["Si", "3a", 0, 0, 0.7467]], "relaxed_in": "r²SCAN+rVV10", "starting_structure": "a calculated one from the Alexandria database"}, "ground_state": {"method": "r²SCAN+rVV10", "program": "our DFT code", "energy_above_hull_meV_per_atom": 40, "magnetic_order": "none"}, "notes_on_the_results": {"notes": ["The remaining notes are on the crystal's structure and ground state.", "The crystal's relaxation began in space group Cm with 4 atoms in the primitive cell, and ended within 0.03 Å of the higher symmetry of space group R3m."]}, "run_times": {"this_property": ["Our DFT code, r²SCAN+rVV10 single point with Bader charges (4 atoms, 1,536 k-points): 23 s on 16 vCPUs (AMD EPYC)."]}}